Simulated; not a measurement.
{"fragment": "CHCHCHCHCH", "formula": "C5H5", "face": "MnP-type RhSi(011)", "about": "Part of a network of reactions for the thermal atomic layer deposition of RhSi on itself. The slab was cut from the crystal at rev-vdW-DF2's lattice (a = 5.570, b = 3.107, c = 6.393 Å), and is 7.0 Å thick, with its lowest 50% of atoms held and Si outermost. In rev-vdW-DF2 it had the lowest surface energy of 38 endings of 9 low-index faces that aren't polar, each in its smallest cell, at chemical potentials midway between those of the film's equilibria with its two neighbouring solids. In rev-vdW-DF2's tests of this slab with Cl, CO and an adatom, a finer k-mesh than the energies' moved an energy of adsorption by up to 0.02 eV (1.2%), and more held layers by 0.05 eV (3.8%), where the percentages are of those energies' mean size. The film is taken to be this form of the crystal, though it may grow in another, or be amorphous.", "method": "Plane-wave PAW DFT. rev-vdW-DF2 made the structures and vibrations, from starts that learned potentials proposed, and r²SCAN+rVV10, optB88-vdW and RPBE are single points on those structures. optB88-vdW is close kin to rev-vdW-DF2, so their agreement shows little, and RPBE has no dispersion, so it binds large fragments too weakly. A star marks what is adsorbed. Each fragment is alone in its cell on a clean face, where a film that grows is crowded and rough. Energies are electronic, with no zero-point energy unless they say so. The slab is Rh48Si48, with its lowest 48 atoms held, in a cell of 1.58 nm² by 25 Å, with a dipole correction. Its k-mesh is 2×2 shifted for structures and 2×2 shifted for energies, which are extrapolated from a Gaussian smearing of 0.2 eV. Each energy had a search for lower electronic states. rev-vdW-DF2's also tested for a magnet, and the other methods have spin only where it found one. Free molecules and solids were relaxed in rev-vdW-DF2 too, in cells and meshes of their own, and each method has one cutoff for them and the slab. Atoms count as bonded within 1.22 times the sum of their covalent radii plus 0.1 Å, and hollows of different stacking aren't told apart. Wavenumbers are with the slab held still, so by the reduced mass the stretch of a bond to one of its atoms is too low, by up to about half where that atom is much the lighter.", "search": "The learned potential PET-MAD relaxed 112 starts, which were made by docking it at random sites. It then tried 96 changes to the lowest. Another learned potential relaxed 144 more starts. DFT relaxed 5 of the proposed structures.", "known_errors": ["Against 9 binding energies of H, O and small molecules on Ru, Rh and Ir, derived from measurements, the mean absolute error was 0.33 eV (29% of the mean size) in rev-vdW-DF2, 0.49 (43%) in r²SCAN+rVV10, 0.33 (29%) in optB88-vdW and 0.29 (25%) in RPBE. In rev-vdW-DF2, all of them were too strong. RPBE's error is mostly that of NH₃ and two alkanes, which it binds too weakly or not at all. In rev-vdW-DF2, 7 differences between them of over 0.2 eV (0.61 on average) were 25% off, and 100% had the right sign. So rev-vdW-DF2 missed our pass mark (0.2 eV and 25%, with differences under 50% off and 85% right in sign). Trends between faces are barely tested. No measured case had a halogen, a precursor or a large ligand, or was on Mo or a compound.", "A random 75 early fragments were searched again, about three times as hard and from another seed. In rev-vdW-DF2 that found a state over 0.1 eV lower (3% of a mean formation energy) in 6 of them, by at most 0.8 eV. The larger ones among them had had about 50 to 65 starts on PET-MAD, where later ones have 112."], "first_starts_that_became_something_else_on_PET-MAD": {"(Cp)*": 9, "cyclo[CH(CHCH)CHCH]*": 1}, "formation_energy_eV": {"reaction": "5 CH4(g) → CHCHCHCHCH* + 7.5 H2(g)", "rev-vdW-DF2": 5.45, "r²SCAN+rVV10": 5.97, "optB88-vdW": 5.47, "RPBE": 7.24, "range": "1.79 eV, 30% of their mean size (0.52 eV without RPBE)", "signs": "agree"}, "in_rev-vdW-DF2": {"bonded": "C to 1 Rh and 1 Si (×2); C to 1 Rh; C to 1 Si", "bonds_to_the_slab_Å": {"C1–Si(s)": [1.87], "C1–Rh(s)": [2.23], "C3–Rh(s)": [2.33], "C5–Si(s)": [1.95], "C9–Si(s)": [1.87], "C9–Rh(s)": [2.27]}, "own_bonds_Å": {"C1–C3": 1.42, "C3–C5": 1.49, "C5–C7": 1.48, "C7–C9": 1.4}, "bader_charge_e": -2.0, "bader_charges_e": {"C1": -0.8, "C3": -0.07, "C5": -0.53, "C7": -0.06, "C9": -0.75}, "work_function_eV": {"clean": 4.84, "with_it": 4.45}, "d_band_centre_of_the_bonded_atoms_when_clean_eV": -2.06, "largest_move_of_a_slab_atom_Å": 0.59, "poses_and_their_eV_above_it_on_the_structures_mesh": [["C to 1 Rh and 1 Si (×2); C to 1 Rh; C to 1 Si", 0.0], ["C to 1 Rh and 1 Si (×2); C to 1 Rh (×2); C to 1 Si", 0.08], ["C to 1 Rh and 1 Si; C to 1 Rh (×2); C to 1 Si", 0.09], ["C to 1 Rh and 1 Si; C to 1 Rh (×2); C to 1 Si", 0.2], ["C to 1 Si (×2); C to 1 Rh", 0.23]], "structure_Å": "C1 0.00 0.00 1.13; H2 1.08 0.15 1.30; C3 -0.48 -1.28 1.52; H4 0.26 -2.04 1.83; C5 -1.88 -1.59 1.93; H6 -1.96 -2.31 2.75; C7 -2.88 -0.50 1.96; H8 -3.82 -0.77 2.45; C9 -2.72 0.80 1.47; H10 -3.53 1.50 1.67; Rh(s) -0.41 -1.05 -0.79; Si(s) -1.18 1.33 0.54; Si(s) -2.41 -2.25 0.17; Rh(s) -3.11 -0.06 -0.60"}, "run_times": ["a search for a fragment's poses with the learned potential PET-MAD (106 atoms): 567 s on 16 vCPUs (AMD EPYC).", "relaxations with a learned potential, and not DFT (106 atoms): 8 s on one shared H100.", "rev-vdW-DF2 relaxation of a slab, 6 runs (96 to 106 atoms): 34 to 612 s each on 16 vCPUs (AMD EPYC, Intel Xeon).", "rev-vdW-DF2 single point on a slab, with a search for lower electronic states, 4 runs (96 to 106 atoms): 30 to 338 s each on 16 vCPUs (AMD EPYC).", "r²SCAN+rVV10 single point on a slab, with a search for lower electronic states, 2 runs (96 to 106 atoms): 138 to 161 s each on 16 vCPUs (AMD EPYC).", "optB88-vdW single point on a slab, with a search for lower electronic states, 2 runs (96 to 106 atoms): 26 to 65 s each on 16 vCPUs (AMD EPYC, Intel Xeon).", "RPBE single point on a slab, with a search for lower electronic states, 2 runs (96 to 106 atoms): 19 to 116 s each on 16 vCPUs (AMD EPYC, Intel Xeon).", "rev-vdW-DF2 force constants of an adsorbate by finite differences in the DFT code, 2 runs (106 atoms): 536 to 2,396 s each on 16 vCPUs (AMD EPYC, Intel Xeon)."]}